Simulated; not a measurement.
{"formula": "Dy2Ru2O7", "space_group": "Fd-3m", "property": "band gap", "method": {"name": "HSE06, without phonons or spin–orbit coupling", "program": "our DFT code", "known_error": "In our one test on a magnet of a 4d or 5d metal HSE06's gap was about 2 eV wider than the measured one, and in 44 magnetic insulators of 3d metals it missed by 0.7 eV on average."}, "notes": ["Whether the gap is direct is judged in the zone of the magnetic cell, which is twice as large as the crystal's primitive cell and folds its bands.", "Real 4f levels can lie within the gap, and absorb light below it.", "The remaining notes are on the crystal's structure and ground state.", "Dy is calculated as trivalent, with its 4f electrons held in the core, so their moment and levels are left out. Its PAW file is pslibrary's, regenerated with an added f projector that was set by agreement with VASP.", "r²SCAN can choose the wrong magnetic order, or give one to a crystal that really has none."], "caution": "Some of these results are doubtful; see the notes after them.", "values": {"band_gap_eV": 1.57, "gap_type": "indirect", "least_direct_gap_eV": 1.77}, "structure": {"origin_choice": 2, "cell": {"a": 10.139}, "sites": [["Dy", "16c", 0, 0, 0], ["Ru", "16d", 0.5, 0.5, 0.5], ["O", "8a", 0.125, 0.125, 0.125], ["O", "48f", 0.4134, 0.125, 0.125]], "relaxed_in": "r²SCAN", "starting_structure": "a calculated one from the Materials Project"}, "ground_state": {"method": "r²SCAN", "program": "our DFT code", "energy_above_hull_meV_per_atom": 0, "band_gap_eV": 0.13, "magnetic_order_without_4f_moments": "antiferromagnetic", "kind_of_order_is_decided_in_this_method": false}, "notes_on_the_results": {"notes": ["HSE06 can hold up moments and open a false gap in a compound of a 4d or 5d metal that is really a metal, as many ruthenates and molybdates are.", "The remaining notes are on the crystal's structure and ground state.", "The magnetic order is undecided, since the states that were compared may fill their orbitals differently.", "In its magnetic order, a distortion shifts atoms by up to 0.02 Å, which is averaged out in the structure that is given.", "The ground state leaves out spin–orbit coupling, which is strong on Ru, and can change or remove the moments, and with them the order and any gap."]}, "run_times": {"this_property": ["Our DFT code, HSE06 single point with band energies (44 atoms, 18 k-points, bands at 4 k-points, spin-polarised): 8.8 min on 32 vCPUs (AMD EPYC)."]}}